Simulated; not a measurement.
{"formula": "KNa2AuO2", "space_group": "Pnnm", "property": "refractive index and optical absorption", "method": {"name": "r²SCAN by independent particles, moved to HSE06's gap, without excitons, local fields, phonons or spin–orbit coupling", "program": "dft", "known_error": "In our tests on 54 crystals with direct gaps over 1.2 eV, it missed the refractive index measured below the gap by 3% on average, while Abbe numbers were about a quarter too high, and absorption near the edge was often only half the measured."}, "notes": ["If p, d or f levels of Au form a band edge, spin–orbit coupling mixes them, which can brighten a weak or forbidden transition, though not one that parity forbids, and can shrink the spread between polarisations.", "The onsets share the error of HSE06's gap. In our tests on 150 semiconductors to which it gave 1 to 4 eV, HSE06 missed the measured gap by 0.3 eV on average, and was up to about 1 eV too narrow in ionic ones.", "Coordinates of k are in the reciprocal axes of the conventional cell.", "The remaining notes are on the crystal's structure and ground state.", "In our tests on compounds of Rh, Ir, Pd, Pt or Au with oxygen or a halogen, the gap in r²SCAN was typically 30 to 50% narrower than HSE06's, which may itself be too wide.", "With spin–orbit coupling a gap in r²SCAN is usually too narrow, so it needn't be nearer the real one than the gap without."], "caution": "Some of these results are doubtful; see the notes after them.", "values": {"refractive_index_at_long_wavelengths": 1.86, "electronic_permittivity": 3.47, "refractive_index_at_589_nm": 1.93, "refractive_index_at_589_nm_by_polarisation": {"along a": 1.94, "along b": 1.97, "along c": 1.87}, "birefringence_at_long_wavelengths": 0.093, "birefringence_at_589_nm": 0.105, "abbe_number": 18, "onset_of_direct_absorption_at_1_per_μm_eV": 3.79, "onset_above_band_gap_eV": 0.23, "onset_of_direct_absorption_at_10_per_μm_eV": 4.12, "direct_absorption_at_589_nm_per_μm": 0, "efficiency_of_an_ideal_solar_cell_0.5_μm_thick_by_direct_absorption_percent": 0.4}, "structure": {"cell": {"a": 5.476, "b": 10.006, "c": 3.914}, "sites": [["K", "2a", 0, 0, 0], ["Na", "4g", 0.4104, 0.2304, 0], ["Au", "2c", 0, 0.5, 0], ["O", "4g", 0.249, 0.6477, 0]], "relaxed_in": "r²SCAN", "starting_structure": "a measured one from the Crystallography Open Database"}, "ground_state": {"method": "r²SCAN", "program": "dft", "energy_above_hull_meV_per_atom": 0, "magnetic_order": "none"}, "notes_on_the_results": {"notes": ["Every transition is moved up by 1.00 eV, which makes the least direct gap 3.61 eV, as in HSE06. The band gap in HSE06 is 3.57 eV, and without phonons nothing is absorbed between the two.", "The transition across r²SCAN's least direct gap, at a point near k = (0.2, 0, 0), is forbidden or nearly so: its Kane energy 2|p|²/m is under 0.01 eV. The first transition at that point whose mean Kane energy is 1 eV or more lies 1.47 eV higher.", "Some polarisation reaches 1 per μm at 3.75 eV, and at 3.84 eV all of them do, a spread of 0.09 eV. By axis, it is first reached at 3.75 eV along a, 3.84 eV along b and 3.80 eV along c.", "Up to 11 eV, the mean ε₂, smoothed, has peaks of 5.5 at 5.8 eV, 3.9 at 7.2 eV and 4.0 at 7.8 eV.", "Spin–orbit coupling, which is left out, narrows the least direct gap by 0.12 eV, and may move the onsets by as much."]}, "run_times": {"this_property": ["HSE06 single point with band energies (12 atoms, 64 k-points, bands at 4 k-points): 22 s on 16 vCPUs (AMD EPYC).", "r²SCAN single point with independent-particle optics, 2 runs (12 atoms, 105 k-points): 14 s (1 k-point for the optics, 22 empty bands) and 3.5 min (43 empty bands) on 4 vCPUs (AMD EPYC).", "Together these used 21 vCPU-minutes."]}}